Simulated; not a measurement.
{"formula": "MgCdO2", "space_group": "Pmmn", "property": "large polarons", "method": {"name": "r²SCAN, by Fröhlich's model and Feynman's solution of it, from the band masses, the Born charges and the vibrations at Γ", "program": "dft", "known_error": "In our tests on six simple semiconductors and halides, the electrons' coupling lay within 20% of the value that follows from measurements in five (listed by Devreese, arXiv:cond-mat/0004497) and was half of it in CuCl (whose measured phonon we took from memory), and holes, edges of d or f bands and compounds of Pb, Bi or Po weren't tested."}, "notes": ["Masses are in electron masses, at the polar phonons' energy from each band edge, and α is the Fröhlich coupling. The model leaves out short-range forces, which can trap a carrier whatever its α.", "Here k is in the reciprocal vectors of the cell that is given.", "The remaining notes are on the crystal's structure and ground state.", "The gap of an oxide of Zn, Cd, In or tetravalent Sn in r²SCAN is often half the real one."], "caution": "The crystal's structure or ground state is in some doubt; see the notes after the results.", "values": {"electron_frohlich_coupling": 1.41, "electron_polaron_binding_meV": 88, "electron_polaron_mass_m_e": 0.35, "hole_frohlich_coupling": 3.8, "hole_polaron_binding_meV": 247, "hole_polaron_mass_m_e": null, "mean_longitudinal_polar_phonon_meV": 61}, "structure": {"origin_choice": 2, "cell": {"a": 3.12, "b": 4.499, "c": 6.416}, "sites": [["Mg", "2a", 0.25, 0.25, 0.115], ["Cd", "2a", 0.25, 0.25, 0.6302], ["O", "2b", 0.25, 0.75, 0.101], ["O", "2b", 0.25, 0.75, 0.6537]], "relaxed_in": "r²SCAN", "starting_structure": "a calculated one from the Open Quantum Materials Database"}, "ground_state": {"method": "r²SCAN", "program": "dft", "energy_above_hull_meV_per_atom": 69, "magnetic_order": "none"}, "notes_on_the_results": {"notes": ["ε∞ is 4.24 and ε₀ is 19.1, and 1/ε∞ − 1/ε₀, as a mean over directions, is 0.182. The longitudinal polar modes that screen most lie between 36 and 76 meV.", "Electrons, at Γ: the conductivity mass is 0.27, and α uses ⟨√m⟩² = 0.26. Summed over the polar modes, α is 1.41, and with a mean phonon of 61 meV the length √(ħ/2mω) is 15.4 Å. The polaron is bound by 88.1 meV, and its mass is 0.35.", "Holes, at a point near k = (0, 0.44, 0.48): the conductivity mass is 1.6, and α uses ⟨√m⟩² = 1.9. Summed over the polar modes, α is 3.80, and with a mean phonon of 62 meV the length √(ħ/2mω) is 5.7 Å. The polaron is bound by 247 meV, and its mass is 5.0. With the band's anisotropy, the coupling adds to the polaron's mass, to first order, as α = 4.77 would in a round band. By direction and band, the masses run from about 0.82 to 8.4 or more, so one mass stands for them only roughly. So heavy a carrier, with so short a length, may really be a small polaron, which this model doesn't describe. By another interpolation of the bands, summed over the whole zone with any other valleys, the conductivity mass is about 1.3 instead, so the polaron's mass counts as no value.", "Each band within 0.12 eV of an edge is calculated out to 0.4 Å⁻¹ from it, and interpolated smoothly between the calculated directions. The conductivity mass is from the carriers' mean squared speed in those bands, by Boltzmann's weights. Their kT is set to two fifths of the phonons' energy, so that a parabolic band's current would be carried at that energy.", "For the coupling and the range of masses, a band is taken as a parabola in each direction, which understates α and the polaron's mass where it flattens further out. Where it doesn't reach the phonons' energy, the parabola is fitted where it comes nearest to that, and is rough. In the coupling, a split-off band counts by its Boltzmann factor at 300 K, or is left out if it's over 0.04 eV away and flat in some direction. A polaron's mass is the conductivity mass times the factor that Feynman's whole solution gives for the ellipsoid that best fits its band.", "The remaining notes are on the crystal's structure and ground state.", "Another structure of this formula, one from OQMD in space group R-3m, lies 10 meV per atom below the crystal."]}, "run_times": {"this_property": ["r²SCAN DFPT Γ-point phonons, permittivity and Born charges with their ground state (8 atoms, 168 k-points, further k-points of its own for the field's response): 18 s on 16 vCPUs (AMD EPYC).", "r²SCAN single point with band energies, 3 runs (8 atoms, 108 k-points): from 10 s (bands at 1 k-point) to 20 s (bands at 204 k-points) on 4 vCPUs (Intel Xeon), summing to 44 s.", "Together these used 7.7 vCPU-minutes."]}}